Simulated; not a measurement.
{"formula": "Dy2W3O12", "space_group": "C2/c", "property": "dielectric response", "method": {"name": "r²SCAN perturbation theory, at 0 K", "program": "our DFT code", "known_error": "In our tests against measurements, in r²SCAN, electronic permittivities under 5, in transition metals' compounds, were typically 10% off (4 crystals), and static ones under 20 were 4% off (85, mostly measured at room temperature); in oxides with 4f in the core, three electronic ones were within 7% and four static ones under 30 were 1 to 22% off."}, "notes": ["The indices and the reflectance, at normal incidence, hold well below the gap and above the vibrations, and the polarisability is by Clausius and Mossotti's relation. A single permittivity is a mean over directions, and the single index and the reflectance follow from the mean electronic permittivity. The principal indices are listed lowest first, and the birefringence is their spread.", "Tensors have x along a and y in the plane of a and b, and a Born tensor is that of the atom at its site's listed position, with a row for each direction of the field. An element's sites are numbered in the structure's order.", "The listed frequencies are harmonic, at Γ and transverse, with each degenerate set given once. Stability away from Γ wasn't calculated.", "The values leave out spin–orbit coupling.", "The remaining notes are on the crystal's structure and ground state.", "Dy is calculated as trivalent, with its 4f electrons held in the core, so their moment and levels are left out. Its PAW file is pslibrary's, regenerated with an added f projector that was set by agreement with VASP.", "The gap in r²SCAN is usually too narrow, but the 4f levels that are left out, above all Pr's and Tb's, can really lie inside a wide gap, and make the real one narrower still.", "The ground state's values with spin–orbit coupling are our DFT code's without it, plus the changes that VASP finds in r²SCAN, since our DFT code can't add it with our PAW files that hold 4f electrons in the core."], "structure": {"cell": {"a": 7.581, "b": 11.285, "c": 11.287, "beta": 109.21}, "sites": [["Dy", "8f", 0.1658, 0.1232, 0.0922], ["W", "4e", 0, 0.8684, 0.25], ["W", "8f", 0.1467, 0.3913, 0.5534], ["O", "8f", 0.0527, 0.2817, 0.441], ["O", "8f", 0.0613, 0.4625, 0.9217], ["O", "8f", 0.1339, 0.048, 0.458], ["O", "8f", 0.1296, 0.2086, 0.8931], ["O", "8f", 0.1692, 0.0404, 0.7203], ["O", "8f", 0.2239, 0.3172, 0.7017]], "relaxed_in": "r²SCAN", "starting_structure": "a calculated one from the Materials Project"}, "values": {"static_permittivity": 10.8, "electronic_permittivity": 3.89, "ionic_permittivity": 6.88, "refractive_index": 1.97, "principal_refractive_indices": [1.949, 1.973, 1.997], "birefringence": 0.048, "reflectance_below_the_gap": 0.107, "electronic_polarisability_Å3_per_formula_unit": 26.7, "static_permittivity_tensor": [[11.6, 0, 0.6], [0, 9.82, 0], [0.6, 0, 10.9]], "electronic_permittivity_tensor": [[3.93, 0, 0.08], [0, 3.89, 0], [0.08, 0, 3.85]], "born_charges_e": [{"site": "Dy", "mean": 4.49, "tensor": [[4.59, 0.2, -0.27], [-0.09, 4.22, -0.3], [0.23, -0.05, 4.65]]}, {"site": "W1", "mean": 4.76, "tensor": [[4.29, 0, 0.62], [0, 5.0, 0], [-0.25, 0, 5.0]]}, {"site": "W2", "mean": 5.1, "tensor": [[5.5, -0.14, 0.44], [-0.19, 5.06, -0.34], [0.16, -0.73, 4.75]]}, {"site": "O1", "mean": -1.7, "tensor": [[-1.11, -0.28, -0.36], [-0.5, -2.51, -1.16], [-0.34, -1.06, -1.49]]}, {"site": "O2", "mean": -2.07, "tensor": [[-3.1, -0.65, 0.1], [-0.7, -1.93, -0.62], [-0.09, -0.83, -1.18]]}, {"site": "O3", "mean": -2.26, "tensor": [[-3.74, -0.69, 0.05], [-0.57, -1.86, 0.22], [0.07, 0.1, -1.18]]}, {"site": "O4", "mean": -2.12, "tensor": [[-1.27, -0.44, -0.46], [-0.47, -2.02, -0.77], [-0.39, -0.77, -3.08]]}, {"site": "O5", "mean": -1.75, "tensor": [[-1.97, 1.19, 0.28], [1.08, -1.99, -0.4], [0.37, -0.36, -1.29]]}, {"site": "O6", "mean": -2.07, "tensor": [[-1.05, -0.35, -0.1], [-0.19, -1.46, 0.91], [0.11, 0.74, -3.69]]}], "infrared_active_frequencies_cm-1": [41, 58, 81, 87, 98, 101, 118, 122, 131, 156, 160, 161, 178, 188, 205, 220, 226, 232, 259, 275, 276, 301, 313, 326, 331, 352, 361, 371, 385, 394, 404, 422, 424, 433, 470, 486, 662, 663, 737, 743, 758, 785, 826, 866, 881, 941, 943, 952], "permittivity_that_each_adds": [0.03, 0.0, 0.0, 0.15, 0.08, 0.15, 0.08, 0.11, 0.0, 1.06, 1.26, 0.35, 0.2, 0.05, 0.01, 0.02, 0.07, 0.29, 0.07, 0.11, 0.35, 0.13, 0.2, 0.23, 0.0, 0.07, 0.03, 0.08, 0.12, 0.0, 0.0, 0.0, 0.1, 0.02, 0.05, 0.07, 0.0, 0.54, 0.17, 0.12, 0.09, 0.14, 0.15, 0.07, 0.0, 0.0, 0.03, 0.01], "other_optical_frequencies_cm-1": [71, 77, 83, 84, 106, 110, 120, 128, 129, 137, 143, 149, 159, 168, 172, 182, 188, 208, 230, 235, 248, 272, 276, 278, 296, 301, 336, 352, 352, 364, 380, 391, 404, 412, 415, 415, 422, 539, 541, 737, 740, 757, 766, 799, 812, 832, 851, 908, 934, 939, 957], "highest_polar_longitudinal_frequency_cm-1": 975}, "ground_state": {"method": "r²SCAN", "program": "our DFT code", "energy_above_hull_meV_per_atom": 0, "magnetic_order_without_4f_moments": "none"}, "notes_on_the_results": {"notes": ["Of the 6.88 that the ions add to the mean permittivity, 1.26 comes from the vibration at 160 cm⁻¹ (kinetic energy 48% Dy, 31% O and 22% W) and 1.06 from that at 156 cm⁻¹ (60% Dy, 23% W and 18% O). The lowest vibration that adds 0.1 or more is at 87 cm⁻¹ (74% W and 16% O), and adds 0.15. The polar vibrations' mean frequency, weighted by what each adds and taken over inverse squares, is 187 cm⁻¹. That leaves out those under 87 cm⁻¹, which together add only 0.04.", "The lowest optical vibration's kinetic energy is 51% W, 32% Dy and 17% O, and the highest one's 99% O.", "The structure's symmetry forbids piezoelectricity."]}, "run_times": {"this_property": ["Our DFT code, r²SCAN DFPT Γ-point phonons, permittivity and Born charges with their ground state (34 atoms, 24 k-points): 23 min on 16 vCPUs (AMD EPYC)."]}}